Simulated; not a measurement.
{"formula": "YPd2Ge2", "space_group": "I4/mmm", "property": "surface energy and work function", "of": {"face": "(1 0 1)", "termination": "half a plane of Y, with Pd at 0.98 Å beneath it as cut"}, "method": {"name": "r²SCAN on a slab", "program": "dft", "known_error": "In our r²SCAN tests, work functions were 0.2 eV too low on average and up to 0.7 (37 faces of 16 crystals), and five elements' mean surface energies within 21% of measurement; compounds' are untested."}, "notes": ["The surface stress is rough: in our test on one face of a metal, it went from 0.8 to 1.9 N/m with the mesh and the thickness.", "The cut leaves half of one plane on each side, and a face that ends in a whole plane can have very different values.", "The cut breaks 17.2 Y–Ge (3.23 Å), 17.2 Y–Pd (3.30 Å), 8.6 Pd–Ge (2.50 Å) and 8.6 Pd–Pd (2.99 Å) bonds per nm², for the two new faces together.", "The slab is bare and stoichiometric. A learned potential (PET-OMat) chose its cut and starting positions, from which r²SCAN relaxed it. A reconstruction may have been missed, and no other thickness was tried."], "caution": "The crystal's structure or ground state is in some doubt; see the notes after the results.", "structure": {"cell": {"a": 4.233, "c": 10.152}, "sites": [["Y", "2a", 0, 0, 0], ["Pd", "4d", 0, 0.5, 0.25], ["Ge", "4e", 0, 0, 0.3806]], "relaxed_in": "r²SCAN", "starting_structure": "a calculated one from the Open Quantum Materials Database", "slab": {"atoms": 40, "thickness_A": 15.6, "surface_cell": {"a": 4.23, "b": 11.0, "gamma": 90.0}}}, "values": {"surface_energy_J_per_m2": 1.32, "work_function_eV": 3.64, "tensile_surface_stress_averaged_over_directions_N_per_m": 0.9, "outer_atoms_move_out_from_slab_middle_A": {"Y": -0.49}}, "ground_state": {"method": "r²SCAN", "program": "dft", "energy_above_hull_meV_per_atom": 0, "magnetic_order": "none"}, "notes_on_the_results": {"notes": ["Another cut of this face gives 1.34 J/m², as the mean of its two sides.", "The remaining notes are on the crystal's structure and ground state.", "Learned potentials relaxed some other structures of this formula and put them higher, and DFT didn't calculate them, so one may still be lower."]}, "run_times": {"this_property": ["The learned potential PET-OMat, first guess at the structure, which DFT may not use (5 atoms): 10 s on 4 vCPUs (AMD EPYC).", "The learned potential PET-OMat, screening and relaxations of candidate slabs, 3 runs (at most 112 atoms): from 24 s (1 face) to 1.9 min (13 faces) on 16 vCPUs (Intel Xeon), summing to 2.8 min.", "r²SCAN relaxation in a fixed cell, 4 runs (cell with vacuum): from 13 s (15 atoms, 81 k-points, 4 steps) to 51 s (20 atoms, 81 k-points, 4 steps) on 16 vCPUs (AMD EPYC), summing to 2.7 min.", "r²SCAN single point, 4 runs: from 21 s (10 atoms, 1,105 k-points) to 70 s (30 atoms, 91 k-points, cell with vacuum) on 16 vCPUs (AMD EPYC), summing to 3.2 min.", "r²SCAN single point, 4 runs: from 15 s (5 atoms, 13×13×13 k-mesh) to 73 s (15 atoms, 169 k-points, cell with vacuum) on 4 vCPUs (AMD EPYC), summing to 3.5 min.", "Together these used 2.6 vCPU-hours.", "These runs were for 4 cuts of its faces together."]}}